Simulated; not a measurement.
{"formula": "Sr2YPaP4", "space_group": "P2/m", "property": "orbital make-up of the electronic states", "method": {"name": "r²SCAN+rVV10, with Löwdin's projections of the states", "program": "our DFT code", "known_error": "In our tests on 61 crystals, our DFT code and VASP agreed within 0.05 eV on a centre and 1 point on a share nine times in ten, but another choice of orbitals often changes a share by 10 to 60% of itself, and typically moves a centre by 0.1 eV, or by 0.3 for an early metal's d and 0.7 for a metal's p."}, "notes": ["Our DFT code projects the states on free atoms' orbitals, made orthogonal by Löwdin's method, and our own script averages over energy, so counts and shares are approximate.", "A shell's centre is the mean energy of the middle 80% of its filled states, over all its element's atoms, and its marks are the means around their 10% and 90% points. Its count includes its share of the bonds, so a formally empty shell has one too.", "In reality the 5f states of Pa are much changed by spin–orbit coupling and by correlation, which are left out, so their figures are only a rough guide.", "The shares of the highest filled and the lowest empty state are means over any states that are degenerate with them. Those within 0.3 eV can differ, since a flatter band nearby can outweigh that state.", "The rest of the states lies in shells that aren't named, such as most elements' outer s, or in no orbital, as between the atoms. Most metals' empty p shells aren't projected on, so their neighbours' counts and shares take in part of that weight.", "The empty d shell of Sr is projected on for the shares, and not for the counts.", "The d shells of Sr, Y and Pa are wide enough to take in part of the neighbours' states, so their weight in the filled states can be too high.", "The remaining notes are on the crystal's structure and ground state.", "Few compounds of Pa have been made, so a missing competing phase is likelier than usual."], "caution": "The crystal's structure or ground state is in some doubt; see the notes after the results.", "structure": {"cell": {"a": 7.118, "b": 4.158, "c": 7.325, "beta": 108.92}, "sites": [["Sr", "1a", 0, 0, 0], ["Sr", "1e", 0.5, 0.5, 0], ["Y", "1f", 0, 0.5, 0.5], ["Pa", "1g", 0.5, 0, 0.5], ["P", "2m", 0.2502, 0, 0.7182], ["P", "2n", 0.2687, 0.5, 0.284]], "relaxed_in": "r²SCAN+rVV10", "starting_structure": "a calculated one from the Alexandria database"}, "values": {"filled_shells": {"Y 4d": {"electrons_per_atom": 1.9, "centre_eV": null, "lower_mark_eV": null, "upper_mark_eV": -0.9}, "Pa 6d": {"electrons_per_atom": 3.0, "centre_eV": null, "lower_mark_eV": null, "upper_mark_eV": -1.4}, "Pa 5f": {"electrons_per_atom": 1.6, "centre_eV": -1.04, "lower_mark_eV": -2.9, "upper_mark_eV": -0.5}, "P 3p": {"electrons_per_atom": 4.1, "centre_eV": -1.62, "lower_mark_eV": -2.9, "upper_mark_eV": -0.7}}, "shares_within_0.3_eV_of_the_valence_band_top_percent": {"P 3p": 73, "Pa 5f": 12, "Sr 4d": 8, "Pa 6d": 2, "Y 4d": 2, "the rest": 2}, "shares_within_0.3_eV_of_the_conduction_band_bottom_percent": {"Sr 4d": 36, "Pa 6d": 25, "Y 4d": 16, "Pa 5f": 14, "P 3p": 5, "the rest": 4}, "shares_of_the_highest_filled_state_percent": {"P 3p": 83, "Sr 4d": 12, "Pa 6d": 2, "the rest": 3}, "shares_of_the_lowest_empty_state_percent": {"Sr 4d": 43, "Pa 6d": 35, "Y 4d": 15, "P 3p": 3, "the rest": 4}}, "ground_state": {"method": "r²SCAN+rVV10", "program": "our DFT code", "energy_above_hull_meV_per_atom": 8, "magnetic_order": "none"}, "notes_on_the_results": {"notes": ["Part of Y 4d lies far down, among the s bands, which pull its lower mark down to −8.7 eV, and can pull its centre too, which comes out at −2.37 eV, so neither is given as a value.", "Part of Pa 6d lies far down, among the s bands, which pull its lower mark down to −9.2 eV, and can pull its centre too, which comes out at −3.31 eV, so neither is given as a value.", "Energies are from the valence-band top, and states are counted down to −12 eV, or −17 for Y 4d, Pa 6d and P 3p. A shell may have gaps between its marks, so its centre is a mean and needn't be a level. Weight in a distant band can pull a mark far out, and the centre too.", "The remaining notes are on the crystal's structure and ground state.", "At its size, the gap in r²SCAN+rVV10 is typically 20 to 40% too narrow, by our tests, and can be under half the real one."]}, "run_times": {"this_property": ["Our DFT code, r²SCAN+rVV10 single point with density of states, 2 runs (8 atoms, 175 k-points, 936-point k-mesh for the density of states): 23 to 40 s each on 16 vCPUs (Intel Xeon).", "Of these, the runs added for the analysis of the shells (methods run: r²SCAN+rVV10) used 6.1 vCPU-minutes.", "Of these, the runs added for the analysis of the band edges (methods run: r²SCAN+rVV10) used 11 vCPU-minutes.", "A calculation may also rest on runs that weren't added for it."]}}